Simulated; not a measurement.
{"formula": "Pd9Au2Sb", "space_group": "P4/mmm", "property": "orbital make-up of the electronic states", "method": {"name": "r²SCAN, with Löwdin's projections of the states", "program": "our DFT code", "known_error": "In our tests on 61 crystals, our DFT code and VASP agreed within 0.05 eV on a centre and 1 point on a share nine times in ten, but another choice of orbitals often changes a share by 10 to 60% of itself, and typically moves a centre by 0.1 eV, or by 0.3 for an early metal's d and 0.7 for a metal's p."}, "notes": ["Our DFT code projects the states on free atoms' orbitals, made orthogonal by Löwdin's method, and our own script averages over energy, so counts and shares are approximate.", "A shell's centre is the mean energy of the middle 80% of its filled states, over all its element's atoms, and its marks are the means around their 10% and 90% points. Its count includes its share of the bonds, so a formally empty shell has one too.", "Energies are from the Fermi level, and states are counted down to −12 eV, or −17 for Sb 5s and Sb 5p. A shell may have gaps between its marks, so its centre is a mean and needn't be a level. Weight in a distant band can pull a mark far out, and the centre too.", "Densities of states are of both spins, and are converged to about 5%, except beside narrow peaks and in dips. Those at the Fermi level are averaged over about 0.1 eV, so beside a steep edge they take in its tail.", "The rest of the states lies in shells that aren't named, such as most elements' outer s, or in no orbital, as between the atoms. Most metals' empty p shells aren't projected on, so their neighbours' counts and shares take in part of that weight.", "These states are calculated without spin–orbit coupling, which would split Au 5d and Sb 5p."], "values": {"filled_shells": {"Pd 4d": {"electrons_per_atom": 9.4, "centre_eV": -2.46, "lower_mark_eV": -4.8, "upper_mark_eV": -0.6}, "Au 5d": {"electrons_per_atom": 9.7, "centre_eV": -4.04, "lower_mark_eV": -5.3, "upper_mark_eV": -1.3}, "Sb 5s": {"electrons_per_atom": 1.6, "centre_eV": -10.14, "lower_mark_eV": -11.5, "upper_mark_eV": -2.0}, "Sb 5p": {"electrons_per_atom": 3.0, "centre_eV": -4.96, "lower_mark_eV": -6.5, "upper_mark_eV": -1.7}}, "states_at_the_fermi_level_per_eV_per_atom": 0.75, "mean_states_per_eV_per_atom_in_ranges_from_the_fermi_level": {"−1.5 to 0 eV": 1.58, "−0.3 to 0 eV": 1.08, "0 to 0.3 eV": 0.55, "0 to 1.5 eV": 0.36}, "shares_at_the_fermi_level_percent": {"Pd 4d": 85, "Au 5d": 4, "Sb 5p": 3, "Sb 5s": 2, "the rest": 6}, "states_at_the_fermi_level_per_eV_per_atom_of_its_element": {"Pd 4d": 0.85, "Au 5d": 0.16, "Sb 5s": 0.14, "Sb 5p": 0.27}}, "structure": {"cell": {"a": 4.04, "c": 11.568}, "sites": [["Pd", "1a", 0, 0, 0], ["Pd", "2e", 0, 0.5, 0.5], ["Pd", "2g", 0, 0, 0.3328], ["Pd", "4i", 0, 0.5, 0.1652], ["Au", "2h", 0.5, 0.5, 0.335], ["Sb", "1c", 0.5, 0.5, 0]], "relaxed_in": "r²SCAN", "starting_structure": "a calculated one from the Alexandria database"}, "ground_state": {"method": "r²SCAN", "program": "our DFT code", "energy_above_hull_meV_per_atom": 18, "magnetic_order": "none"}, "notes_on_the_results": {"notes": ["Within 1.5 eV of the Fermi level the density of states, per eV and atom and averaged over about 0.1 eV, is highest (1.98) at −0.55 eV. Within 1.5 eV of the Fermi level it is lowest (0.22) at +1.20 eV."]}, "run_times": {"this_property": ["Our DFT code, r²SCAN single point with density of states (12 atoms, 243 k-points, 1,536-point k-mesh for the density of states): 25 s on 16 vCPUs (AMD EPYC)."]}}